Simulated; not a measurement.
{"formula": "MgFe2Pd8", "space_group": "C2/m", "property": "Bader charges", "method": {"name": "r²SCAN, with Bader's analysis of the density", "program": "our DFT code", "known_error": "In our tests on over 100 crystals, our DFT code's and VASP's mean charges of an element differed by 0.01 e in the median, and by about 0.3 e at most, in perchlorates, where our DFT code's match a calculation with all the electrons."}, "notes": ["Sites are numbered by element in the order of the structure's list, and are given only where an element's atoms differ by 0.05 e or more.", "A Bader charge is not an oxidation state: in a salt it's usually smaller, and in an alloy it also counts how the atoms share the space.", "Our own script averages the atoms' charges, and gives any maximum of the density on a bond between two like atoms of a non-metal or metalloid to those atoms.", "Electrons between the atoms, as in an electride, count as an atom's unless the density has a maximum there.", "The remaining notes are on the crystal's structure and ground state.", "r²SCAN puts the magnetic metals Cr, Fe and Co too low in energy beside many of their compounds, so one that has been made can seem unstable, most of all where that element is among its competing phases.", "r²SCAN can give a metal moments that are too large, or that the real one lacks, and can choose the wrong order."], "structure": {"cell": {"a": 13.761, "b": 3.967, "c": 6.173, "beta": 106.55}, "sites": [["Mg", "2a", 0, 0, 0], ["Fe", "4i", 0.276, 0, 0.3479], ["Pd", "4i", 0.1011, 0, 0.4655], ["Pd", "4i", 0.1809, 0, 0.9208], ["Pd", "4i", 0.3536, 0, 0.7949], ["Pd", "4i", 0.4551, 0, 0.2726]], "relaxed_in": "r²SCAN", "starting_structure": "a calculated one from the Alexandria database"}, "values": {"mean_charges_e": {"Mg": 1.61, "Fe": 0.8, "Pd": -0.4}, "charges_of_unlike_sites_e": {"Pd1": -0.38, "Pd2": -0.38, "Pd3": -0.46, "Pd4": -0.39}, "mean_basin_volumes_Å3": {"Mg": 5.4, "Fe": 10.7, "Pd": 16.9}}, "ground_state": {"method": "r²SCAN", "program": "our DFT code", "energy_above_hull_meV_per_atom": 10, "magnetic_order": "ferromagnetic"}, "run_times": {"this_property": ["Our DFT code, r²SCAN single point with Bader charges (11 atoms, 640 k-points, spin-polarised): 81 s on 16 vCPUs (AMD EPYC)."]}}